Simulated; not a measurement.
{"formula": "Ca2Pd3Ga5", "space_group": "Ibam", "property": "plasma frequency and Fermi velocity", "method": {"name": "r²SCAN", "program": "The DFT code and BoltzTraP2 26.3.1", "known_error": "In our tests on 28 metals, its plasma frequencies missed the measured ones by 13% in the median and were mostly too high, most of all in the magnets Fe and FeSn, at 1.7 and 2.6 times the measured."}, "notes": ["BoltzTraP2 interpolated the bands from 6141 irreducible k-points. The sums over the Fermi surface are at 300 K, without spin–orbit coupling. The plasma frequency is Drude's, unscreened. All electrons are taken to have one mean free path λ, which isn't calculated. Correlations that make electrons heavier are left out."], "structure": {"cell": {"a": 10.113, "b": 12.823, "c": 5.762}, "sites": [["Ca", "8j", 0.2272, 0.36, 0], ["Pd", "4a", 0, 0, 0.25], ["Pd", "8j", 0.092, 0.6447, 0], ["Ga", "4b", 0.5, 0, 0.25], ["Ga", "8g", 0, 0.2082, 0.25], ["Ga", "8j", 0.1684, 0.0967, 0]], "relaxed_in": "r²SCAN", "starting_structure": "a calculated one from the Open Quantum Materials Database"}, "values": {"plasma_frequency_eV": 3.63, "rms_fermi_velocity_1e5_m_per_s": 5.04, "resistivity_times_mean_free_path_1e-16_ohm_m2": 20.1, "lowest_plasma_frequency_eV": 3.32, "highest_plasma_frequency_eV": 4.04, "resistivity_times_mean_free_path_along_best_axis_1e-16_ohm_m2": 16.9, "resistivity_times_mean_free_path_along_worst_axis_1e-16_ohm_m2": 24.6}, "ground_state": {"method": "r²SCAN", "program": "dft", "energy_above_hull_meV_per_atom": 0, "magnetic_order": "none"}, "notes_on_the_results": {"notes": ["The plasma frequency is 4.04 eV along c, 3.49 along b and 3.32 along a, with a root mean square of 3.63. On their own k-mesh, these sums have 0.37 states per eV and atom at the Fermi level.", "The resistivity times λ is 16.9 × 10⁻¹⁶ Ω m² along c, 20.4 along b and 24.6 along a, with a harmonic mean of 20.1."]}, "run_times": {"this_property": ["r²SCAN single point with band energies, 19 runs (20 atoms, 135 k-points): from 19 s (bands at 51 k-points) to 3.2 min (bands at 877 k-points) on 16 vCPUs, summing to 26 min.", "BoltzTraP2, band interpolation and Boltzmann transport, 5 runs (20 atoms, 9 bands): from 2 s (51 irreducible k-points) to 20 s (1,976 irreducible k-points) on 4 vCPUs (Intel Xeon), summing to 34 s.", "BoltzTraP2, band interpolation and Boltzmann transport (20 atoms, 9 bands, 6,141 irreducible k-points): 2.1 min on 32 vCPUs (AMD EPYC).", "Together these used 8.1 vCPU-hours."]}}